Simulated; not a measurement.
{"formula": "C4H12BKO12Sr", "space_group": "P1", "property": "orbital make-up of the electronic states", "method": {"name": "r²SCAN+rVV10, with Löwdin's projections of the states", "program": "our DFT code", "known_error": "In our tests on 61 crystals, our DFT code and VASP agreed within 0.05 eV on a centre and 1 point on a share nine times in ten, but another choice of orbitals often changes a share by 10 to 60% of itself, and typically moves a centre by 0.1 eV, or by 0.3 for an early metal's d and 0.7 for a metal's p."}, "notes": ["Our DFT code projects the states on free atoms' orbitals, made orthogonal by Löwdin's method, and our own script averages over energy, so counts and shares are approximate.", "A shell's centre is the mean energy of the middle 80% of its filled states, over all its element's atoms, and its marks are the means around their 10% and 90% points. Its count includes its share of the bonds, so a formally empty shell has one too.", "What a shell has below the lowest energy that is counted, as in the 2s bands of N, O and F, is left out, so its count can be short.", "Energies are from the valence-band top, and states are counted down to −12 eV, or −17 for K 3p. A shell may have gaps between its marks, so its centre is a mean and needn't be a level. Weight in a distant band can pull a mark far out, and the centre too.", "The shares of the highest filled and the lowest empty state are means over any states that are degenerate with them. Those within 0.3 eV can differ, since a flatter band nearby can outweigh that state.", "The rest of the states lies in shells that aren't named, such as most elements' outer s, or in no orbital, as between the atoms. Most metals' empty p shells aren't projected on, so their neighbours' counts and shares take in part of that weight.", "The empty d shell of Sr is projected on for the shares, and not for the counts.", "The d shell of Sr is wide enough to take in part of the neighbours' states, so its weight in the filled states can be too high.", "The remaining notes are on the crystal's structure and ground state.", "The gap in r²SCAN+rVV10 is typically 20 to 30% too narrow, by our tests."], "structure": {"cell": {"a": 6.381, "b": 6.748, "c": 7.044, "alpha": 83.58, "beta": 73.29, "gamma": 75.94}, "sites": [["K", "1a", -0.0043, 0.0019, -0.0025], ["Sr", "1a", 0.3028, 0.4438, 0.1847], ["H", "1a", 0.0132, 0.7061, 0.723], ["H", "1a", 0.1225, 0.8542, 0.4184], ["H", "1a", 0.2246, 0.1017, 0.549], ["H", "1a", 0.3685, 0.89, 0.5892], ["H", "1a", 0.4797, 0.0238, 0.0085], ["H", "1a", 0.5181, 0.8896, 0.1905], ["H", "1a", 0.5756, 0.2024, 0.6861], ["H", "1a", 0.6183, 0.6329, 0.3975], ["H", "1a", 0.7045, 0.0041, 0.5832], ["H", "1a", 0.8285, 0.3869, 0.6942], ["H", "1a", 0.8387, 0.2712, 0.38], ["H", "1a", 0.9215, 0.7571, 0.4285], ["B", "1a", 0.8024, 0.483, 0.1463], ["C", "1a", 0.2039, 0.4005, 0.7325], ["C", "1a", 0.6, 0.6684, 0.7767], ["C", "1a", 0.7867, 0.4923, 0.8132], ["C", "1a", 0.9961, 0.5669, 0.8162], ["O", "1a", 0.0595, 0.7856, 0.3379], ["O", "1a", 0.2167, 0.9588, 0.5815], ["O", "1a", 0.2436, 0.3643, 0.5529], ["O", "1a", 0.3172, 0.3051, 0.848], ["O", "1a", 0.4233, 0.7201, 0.9099], ["O", "1a", 0.5025, 0.0314, 0.1371], ["O", "1a", 0.6008, 0.6102, 0.2695], ["O", "1a", 0.6402, 0.7533, 0.602], ["O", "1a", 0.7252, 0.1364, 0.6064], ["O", "1a", 0.7283, 0.3906, 0.9996], ["O", "1a", 0.9269, 0.3315, 0.2596], ["O", "1a", 0.9632, 0.6026, 0.0165]], "relaxed_in": "r²SCAN+rVV10", "starting_structure": "a measured one from the Crystallography Open Database"}, "values": {"filled_shells": {"K 3p": {"electrons_per_atom": 6.0, "centre_eV": -11.29, "lower_mark_eV": -11.4, "upper_mark_eV": -11.1}, "H 1s": {"electrons_per_atom": 0.4, "centre_eV": -6.5, "lower_mark_eV": -8.3, "upper_mark_eV": -2.8}, "B 2p": {"electrons_per_atom": 1.1, "centre_eV": -5.74, "lower_mark_eV": -8.9, "upper_mark_eV": -2.5}, "C 2p": {"electrons_per_atom": 2.2, "centre_eV": -5.66, "lower_mark_eV": -9.4, "upper_mark_eV": -1.5}, "O 2p": {"electrons_per_atom": 4.9, "centre_eV": -3.4, "lower_mark_eV": -7.5, "upper_mark_eV": -0.9}}, "shares_within_0.3_eV_of_the_valence_band_top_percent": {"O 2p": 74, "C 2p": 17, "H 1s": 2, "Sr 4d": 1, "the rest": 6}, "shares_within_0.3_eV_of_the_conduction_band_bottom_percent": {"C 2p": 52, "O 2p": 31, "H 1s": 7, "Sr 4d": 2, "the rest": 8}, "shares_of_the_highest_filled_state_percent": {"O 2p": 75, "C 2p": 17, "H 1s": 2, "the rest": 6}, "shares_of_the_lowest_empty_state_percent": {"C 2p": 50, "O 2p": 28, "H 1s": 9, "Sr 4d": 1, "the rest": 12}}, "ground_state": {"method": "r²SCAN+rVV10", "program": "our DFT code", "energy_above_hull_meV_per_atom": 69, "magnetic_order": "none"}, "notes_on_the_results": {"notes": ["The highest energy at which K 3p holds most of the states is −11.24 eV, and the next band begins 0.05 eV above that."]}, "run_times": {"this_property": ["Our DFT code, r²SCAN+rVV10 single point with density of states, 2 runs (31 atoms, 80 k-points, 810-point k-mesh for the density of states): 1.9 to 2.3 min each on 16 vCPUs (AMD EPYC).", "Of these, the runs added for the analysis of the shells (methods run: r²SCAN+rVV10) used 30 vCPU-minutes.", "Of these, the runs added for the analysis of the band edges (methods run: r²SCAN+rVV10) used 37 vCPU-minutes.", "A calculation may also rest on runs that weren't added for it."]}}